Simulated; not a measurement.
{"formula": "Li5Mn3Fe2O10", "space_group": "P-1", "property": "effective masses", "method": {"name": "r²SCAN+U without spin–orbit coupling or phonons, as the bare bands' conductivity masses, averaged over each edge's carriers at 300 K", "program": "The DFT code and BoltzTraP2 26.3.1"}, "notes": ["A carrier's mass is the harmonic mean over directions.", "The distance to the next band is the least at one k-point, among the states within 0.1 eV of the edge.", "The moments are held in their order, which a real crystal may have lost at 300 K. Another order, even of nearly the same energy, can halve or double a heavy mass.", "Values are capped at 50 mₑ. A heavier mass is only rough, and the interpolation's noise can make it far too light.", "These masses can depend strongly on the U, and with the same U two codes differed by a quarter in one of our tests. Real carriers in such a crystal may hop as small polarons, which are left out.", "The remaining notes are on the crystal's structure and ground state.", "In our tests on oxides, the gap in r²SCAN with a U missed measured ones by 0.5 eV on average, and was about as often too wide as too narrow.", "r²SCAN+U can choose the wrong magnetic order, or give one to a crystal that really has none."], "caution": "Some of these results are doubtful; see the notes after them.", "values": {"electron_mass_mₑ": 6.7, "electron_masses_by_direction_mₑ": {"at 12° from [110]": 2.9, "at 12° from [1−10]": 9.9, "normal to the ab plane": "over 50"}, "electron_density_of_states_mass_mₑ": 8.4, "effective_density_of_conduction_states_at_300_K_per_cm3": 6.1e+20, "distance_to_the_next_conduction_band_of_its_spin_eV": 0.15, "hole_mass_mₑ": 14, "hole_masses_by_direction_mₑ": {"at 2° from [110]": 7.5, "at 2° from [1−10]": 12, "normal to the ab plane": "over 50"}, "hole_density_of_states_mass_mₑ": 15, "effective_density_of_valence_states_at_300_K_per_cm3": 1.5e+21, "distance_to_the_next_valence_band_of_its_spin_eV": 0.01}, "structure": {"cell": {"a": 5.142, "b": 5.168, "c": 7.71, "alpha": 103.97, "beta": 108.31, "gamma": 99.27}, "sites": [["Li", "1a", 0, 0, 0], ["Li", "2i", 0.2208, 0.1028, 0.7194], ["Li", "2i", 0.4251, 0.7107, 0.9164], ["Mn", "1g", 0, 0.5, 0.5], ["Mn", "2i", 0.3947, 0.1966, 0.395], ["Fe", "2i", 0.1989, 0.6037, 0.1863], ["O", "2i", 0.0321, 0.2672, 0.2723], ["O", "2i", 0.1887, 0.3634, 0.9483], ["O", "2i", 0.2181, 0.8203, 0.4635], ["O", "2i", 0.3868, 0.9575, 0.1637], ["O", "2i", 0.4104, 0.4229, 0.6424]], "relaxed_in": "r²SCAN+U (U = 1.7 eV on Mn and 2.5 eV on Fe)", "starting_structure": "a calculated one from the Materials Project"}, "ground_state": {"method": "r²SCAN+U", "program": "dft", "energy_above_hull_meV_per_atom": 38, "magnetic_order": "antiferromagnetic"}, "notes_on_the_results": {"notes": ["Electrons: 2.90 mₑ at 12° from [110], 9.94 at 12° from [1−10] and 2400 normal to the ab plane, with a harmonic mean of 6.73. Their density-of-states mass, with all bands and valleys, is 8.36 mₑ. At the edge's own wavevector, the next band of its spin lies 0.16 eV higher. Among the states within 0.1 eV of the edge, that vertical distance falls to about 0.15 eV.", "Holes: 7.46 mₑ at 2° from [110], 11.6 at 2° from [1−10] and 920 normal to the ab plane, with a harmonic mean of 13.6. Their density-of-states mass, with all bands and valleys, is 15.3 mₑ. At the edge's own wavevector, the next band of its spin lies 0.22 eV lower. Among the states within 0.1 eV of the edge, that vertical distance falls to about 0.01 eV.", "The gap of these bands, 1.54 eV, is well under HSE06's, 2.92, but HSE06 can overstate the gaps of such compounds, so either may be the nearer.", "The magnetic cell is twice as large as the crystal's primitive cell. That folds the bands, so the next band can be the same one, brought from another wavevector."], "on_the_method": {"known_error": "We have no test on magnets or on bands as narrow as its electrons' and holes', whose masses depend strongly on the functional and the U, and whose real carriers often hop as small polarons."}}, "run_times": {"this_property": ["r²SCAN+U single point with band energies, 5 runs (40 atoms, 120 k-points, spin-polarised): from 78 s (bands at 300 k-points) to 5.0 min (bands at 320 k-points) on 16 vCPUs, summing to 13 min.", "BoltzTraP2, band interpolation and Boltzmann transport (40 atoms, 10 bands, 344 irreducible k-points): 3 s on 4 vCPUs (AMD EPYC).", "Together these used 3.5 vCPU-hours."]}}